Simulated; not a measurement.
{"formula": "Cs6H2Br3F", "space_group": "C2/m", "property": "spin–orbit splittings at the band edges", "method": {"name": "r²SCAN with spin–orbit coupling", "program": "dft", "known_error": "In our tests on 11 semiconductors with no atom heavier than tellurium, r²SCAN's split-off energies were typically 5% under the measured ones (in Carrier and Wei, arXiv:cond-mat/0403409), while its gaps are usually too narrow, and its spin splittings have had only one test against measurement (Sakano et al., arXiv:1205.3005)."}, "notes": ["The bands, and so the gap, were made self-consistent with spin–orbit coupling, with no atom moved.", "The crystal has an inversion, which with time reversal keeps every level twofold, so no band's spins are split.", "Coordinates of k are in the reciprocal axes of the conventional cell.", "The remaining notes are on the crystal's structure and ground state.", "The gap in r²SCAN+rVV10 is typically 20 to 30% too narrow, by our tests."], "values": {"r²SCAN_gap_without_the_coupling_eV": 3.59, "r²SCAN_gap_with_the_coupling_eV": 3.59, "valence_top_at": "zone-boundary point k = (0.5, 0.5, −0.5)", "conduction_bottom_at": "zone-boundary point k = (1, 0, −0.5)", "valence_spin_splitting_meV": 0, "valence_spin_splitting_coefficient_α_eV_Å": 0, "conduction_spin_splitting_meV": 0, "conduction_spin_splitting_coefficient_α_eV_Å": 0}, "structure": {"cell": {"a": 20.683, "b": 4.686, "c": 9.525, "beta": 104.46}, "sites": [["Cs", "4i", 0.1518, 0, 0.598], ["Cs", "4i", 0.1759, 0, 0.0593], ["Cs", "4i", 0.4945, 0, 0.2824], ["H", "4i", 0.3366, 0, 0.1723], ["Br", "2a", 0, 0, 0], ["Br", "4i", 0.3299, 0, 0.6675], ["F", "2c", 0, 0, 0.5]], "relaxed_in": "r²SCAN+rVV10", "starting_structure": "a calculated one from the Alexandria database"}, "ground_state": {"method": "r²SCAN+rVV10", "program": "dft", "energy_above_hull_meV_per_atom": 48, "magnetic_order": "none"}, "notes_on_the_results": {"notes": ["Without the coupling, neither edge is a threefold level that lies clear of the other bands, so no split-off energy is given."]}, "run_times": {"this_property": ["r²SCAN single point, 2 runs (12 atoms): 11 s (24 k-points) and 28 s (96 k-points) on 4 vCPUs (Intel Xeon).", "r²SCAN single point with band energies, 2 runs (12 atoms, 24 k-points): 11 s (bands at 39 k-points) and 15 s (bands at 75 k-points) on 16 vCPUs (Intel Xeon).", "r²SCAN single point with band energies (12 atoms, 24 k-points, bands at 11 k-points): 20 s on 4 vCPUs (Intel Xeon).", "r²SCAN+SOC single point with band energies (12 atoms, 24 k-points, with a search for the band edges over many further k-points): 17 s on 16 vCPUs (Intel Xeon).", "Together these used 15 vCPU-minutes."]}}